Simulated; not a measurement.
{"formula": "Ba2Ni4Ga3Sn", "space_group": "P-4m2", "property": "Mössbauer parameters", "of": {"nucleus": "119Sn"}, "method": {"name": "r²SCAN", "program": "dft", "known_error": "In our tests its isomer shifts missed 27 measured ones by 0.12 mm/s on average, and its splittings were typically a quarter off, and too large for tin(II)."}, "notes": ["The parameters are for atoms at rest. Velocities are for the γ ray of 23.87 keV. The splitting has the sign of eQVzz, for the excited level's tabulated quadrupole moment Q of −132 mb (Stone, IAEA, INDC(NDS)-0833, 2021).", "The isomer shift is against CaSnO₃ or SnO₂, from the density at the nucleus by a straight line that is fitted to the measured shifts of 27 sites. How well it ranks similar crystals hasn't been tested.", "Spin–orbit coupling is left out, which can move the gradients at and beside Sn. In our tests it moved some heavy elements' by next to nothing, and Bi's in Bi₂Se₃ by over half."], "structure": {"cell": {"a": 4.377, "c": 10.37}, "sites": [["Ba", "2g", 0, 0.5, 0.2375], ["Ni", "1a", 0, 0, 0], ["Ni", "1b", 0.5, 0.5, 0], ["Ni", "2g", 0, 0.5, 0.6299], ["Ga", "1c", 0.5, 0.5, 0.5], ["Ga", "2g", 0, 0.5, 0.8961], ["Sn", "1d", 0, 0, 0.5]], "relaxed_in": "r²SCAN", "starting_structure": "a guess, made by putting other elements into a known structure and scaling its cell"}, "values": {"sites": {"Sn": {"isomer_shift_mm_per_s": 1.88, "quadrupole_splitting_mm_per_s": 0.99, "Vzz_1e21_V_per_m2": -12.0, "asymmetry": 0, "Vzz_axis": "along c"}}}, "ground_state": {"method": "r²SCAN", "program": "dft", "energy_above_hull_meV_per_atom": 205, "magnetic_order": "none"}, "notes_on_the_results": {"notes": ["By Löwdin's projections, Sn's valence shell holds 1.35 s and 2.73 p electrons, of which the p orbital along the axis of Vzz holds 1.01 electrons, and the two across it 0.86 each on average. These counts move charge from anions to cations, so they compare only between sites with like neighbours, and to about 0.03 electron. In our tests an imbalance of under 0.2 electron followed the gradient poorly. In a few test crystals an s electron was worth about +3.6 mm/s of shift, and a p electron −0.4."]}, "run_times": {"this_property": ["r²SCAN single point with electric field gradients, 2 runs (10 atoms): 23 s (968 k-points) and 41 s (1,960 k-points) on 16 vCPUs (AMD EPYC).", "r²SCAN single point (10 atoms, 432 k-points): 50 s on 4 vCPUs (AMD EPYC).", "Together these used 20 vCPU-minutes."]}}